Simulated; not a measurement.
{"formula": "Ag7Au5", "space_group": "C2/m", "property": "Mössbauer parameters", "of": {"nucleus": "197Au"}, "method": {"name": "r²SCAN", "program": "dft", "known_error": "Those of linear gold(I) were 11 to 38% too small, and those of square-planar gold(III) up to 1.9 mm/s off, most of all where the measured one is near zero."}, "notes": ["Spin–orbit coupling is left out, which can move the gradients at and beside Au. In our tests it moved some heavy elements' by next to nothing, and Bi's in Bi₂Se₃ by over half."], "caution": "Some of these results are doubtful; see the notes after them.", "values": {"sites": {"Au1": {"isomer_shift_mm_per_s": null, "quadrupole_splitting_mm_per_s": -0.7, "Vzz_1e21_V_per_m2": -6.58, "asymmetry": 0.12, "Vzz_axis": "towards a neighbouring Au"}, "Au2": {"isomer_shift_mm_per_s": null, "quadrupole_splitting_mm_per_s": 0.49, "Vzz_1e21_V_per_m2": 4.26, "asymmetry": 0.75, "Vzz_axis": "along b"}, "Au3": {"isomer_shift_mm_per_s": null, "quadrupole_splitting_mm_per_s": 0.46, "Vzz_1e21_V_per_m2": 4.11, "asymmetry": 0.56, "Vzz_axis": "at 19° to its shortest bond (to Ag)"}}}, "structure": {"cell": {"a": 8.96, "b": 4.846, "c": 10.143, "beta": 107.13}, "sites": [["Ag", "2a", 0, 0, 0], ["Ag", "4i", 0.0837, 0, 0.7503], ["Ag", "4i", 0.1659, 0, 0.4989], ["Ag", "4i", 0.4149, 0, 0.7504], ["Au", "2d", 0, 0.5, 0.5], ["Au", "4i", 0.2513, 0, 0.2533], ["Au", "4i", 0.3338, 0, 0.0028]], "relaxed_in": "r²SCAN", "starting_structure": "a calculated one from the Alexandria database"}, "ground_state": {"method": "r²SCAN", "program": "dft", "energy_above_hull_meV_per_atom": 35, "magnetic_order": "none"}, "notes_on_the_results": {"notes": ["The parameters are for atoms at rest. Velocities are for the γ ray of 77.3 keV. The splitting has the sign of eQVzz, for the ground level's tabulated quadrupole moment Q of +547 mb (Stone, IAEA, INDC(NDS)-0833, 2021). A site's number counts its element's sites in the structure's order.", "At Au1 the isomer shift comes out as +1.11 mm/s.", "At Au1, a coarser mesh of k-points changes the quadrupole splitting by 0.04 mm/s.", "At Au2 the isomer shift comes out as +1.06 mm/s.", "At Au3 the isomer shift comes out as +0.62 mm/s.", "At Au3, a coarser mesh of k-points changes the quadrupole splitting by 0.02 mm/s.", "By Löwdin's projections in the DFT code, Au1's d orbitals hold 9.80 electrons, and dxy + dx²−y² − (dxz + dyz)/2 − dz² is +0.02, with z along the axis of Vzz; Au2's d orbitals hold 9.80 electrons, and dxy + dx²−y² − (dxz + dyz)/2 − dz² is −0.01, with z along the axis of Vzz; Au3's d orbitals hold 9.80 electrons, and dxy + dx²−y² − (dxz + dyz)/2 − dz² is −0.01, with z along the axis of Vzz. These counts move charge from anions to cations, so they compare only between sites with like neighbours, and to about 0.03 electron. A positive imbalance makes Vzz more positive, but uneven p orbitals, which aren't counted, often outweigh it.", "The isomer shift is against a source in Pt, from the density at the nucleus by a straight line that is fitted to the measured shifts of 12 sites. It misses those by nearly a fifth of their range, so the shift isn't given as a value.", "The remaining notes are on the crystal's structure and ground state.", "Another structure of this formula, one from Alexandria in space group Pmm2, lies 11 meV per atom below the crystal."]}, "run_times": {"this_property": ["r²SCAN single point with electric field gradients (12 atoms, 980 k-points): 56 s on 16 vCPUs (Intel Xeon).", "r²SCAN single point with electric field gradients on a coarser k-mesh as a check (12 atoms, 500 k-points): 62 s on 4 vCPUs (Intel Xeon).", "r²SCAN single point (12 atoms, 500 k-points): 37 s on 16 vCPUs (Intel Xeon).", "Together these used 29 vCPU-minutes."]}}